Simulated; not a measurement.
{"formula": "SrLaAgSe3", "space_group": "Pnma", "property": "spin–orbit splittings at the band edges", "method": {"name": "r²SCAN with spin–orbit coupling", "program": "dft", "known_error": "In our tests on 11 semiconductors with no atom heavier than tellurium, r²SCAN's split-off energies were typically 5% under the measured ones (in Carrier and Wei, arXiv:cond-mat/0403409), while its gaps are usually too narrow, and its spin splittings have had only one test against measurement (Sakano et al., arXiv:1205.3005)."}, "notes": ["The bands, and so the gap, were made self-consistent with spin–orbit coupling, with no atom moved.", "The crystal has an inversion, which with time reversal keeps every level twofold, so no band's spins are split.", "The remaining notes are on the crystal's structure and ground state.", "r²SCAN+rVV10 puts Cu's and Ag's filled d levels too high, so such a compound's gap is typically 0.6 to 1.1 eV too narrow, and can close."], "values": {"r²SCAN_gap_without_the_coupling_eV": 1.78, "r²SCAN_gap_with_the_coupling_eV": 1.75, "valence_top_at": "Γ", "conduction_bottom_at": "Γ", "valence_spin_splitting_meV": 0, "valence_spin_splitting_coefficient_α_eV_Å": 0, "conduction_spin_splitting_meV": 0, "conduction_spin_splitting_coefficient_α_eV_Å": 0}, "structure": {"cell": {"a": 13.958, "b": 4.255, "c": 11.247}, "sites": [["Ag", "4c", 0.0029, 0.25, 0.0849], ["Sr", "4c", 0.2736, 0.25, 0.5411], ["La", "4c", 0.484, 0.25, 0.8263], ["Se", "4c", 0.1175, 0.25, 0.8815], ["Se", "4c", 0.149, 0.25, 0.2388], ["Se", "4c", 0.3892, 0.25, 0.0654]], "relaxed_in": "r²SCAN+rVV10", "starting_structure": "a calculated one from the Open Quantum Materials Database"}, "ground_state": {"method": "r²SCAN+rVV10", "program": "dft", "energy_above_hull_meV_per_atom": 35, "magnetic_order": "none"}, "notes_on_the_results": {"notes": ["Without the coupling, neither edge is a threefold level that lies clear of the other bands, so no split-off energy is given."]}, "run_times": {"this_property": ["r²SCAN single point (24 atoms, 12 k-points): 34 s on 4 vCPUs (Intel Xeon).", "r²SCAN single point (24 atoms, 72 k-points): 28 s on 16 vCPUs (Intel Xeon).", "r²SCAN single point with band energies (24 atoms, 12 k-points, bands at 45 k-points): 33 s on 16 vCPUs (Intel Xeon).", "r²SCAN single point with band energies (24 atoms, 12 k-points, bands at 4 k-points): 30 s on 4 vCPUs (Intel Xeon).", "r²SCAN+SOC single point with band energies (24 atoms, 12 k-points, with a search for the band edges over many further k-points): 91 s on 16 vCPUs (Intel Xeon).", "Together these used 45 vCPU-minutes."]}}